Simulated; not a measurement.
{"formula": "SrAgRhF6", "space_group": "P312", "property": "band gap", "method": {"name": "HSE06, without phonons or spin–orbit coupling, but for the values that name the coupling", "program": "dft"}, "notes": ["If this gap lies between the filled and the empty d levels of Rh, excitations within that shell can absorb light far below it.", "HSE06's band edges were sought on its k-mesh, at points where the ground state's bands lie at or near their edges, and where its own levels pointed to a narrower gap. So a place that symmetry doesn't fix is usually taken from those bands, and is only rough.", "Coordinates of k are in the reciprocal axes of the conventional cell."], "values": {"band_gap_eV": 4.28, "gap_type": "indirect", "valence_top_at": "near k = (0.63, −0.32, 0.07)", "conduction_bottom_at": "near k = (0.33, 0.33, 0.15)", "least_direct_gap_eV": 4.32, "least_direct_gap_at": "near k = (0.34, 0.33, 0.04)", "band_gap_with_spin_orbit_eV": 4.22}, "structure": {"cell": {"a": 5.774, "c": 4.96}, "sites": [["Ag", "1a", 0, 0, 0], ["Sr", "1d", "1/3", "2/3", 0.5], ["Rh", "1e", "2/3", "1/3", 0], ["F", "6l", 0.3882, 0.0447, 0.7728]], "relaxed_in": "r²SCAN", "starting_structure": "a calculated one from the Alexandria database"}, "ground_state": {"method": "r²SCAN", "program": "dft", "energy_above_hull_meV_per_atom": 49, "band_gap_eV": 2.5, "magnetic_order": "none"}, "notes_on_the_results": {"notes": ["At their nearest, the two edges' k-points lie 0.29 Å⁻¹ apart.", "The gap with spin–orbit coupling is HSE06's, less the 0.06 eV that the coupling takes from the gap in r²SCAN on this structure."], "on_the_method": {"known_error": "In our tests on 13 compounds of Ru, Rh or Os without moments, to which it gave under 2.3 eV, HSE06's gap was always wider than the measured one, by 0.35 eV on average."}}, "run_times": {"this_property": ["HSE06 single point with band energies (9 atoms, 80 k-points, bands at 8 k-points): 29 s on 16 vCPUs (AMD EPYC).", "r²SCAN+SOC single point with band energies (9 atoms, 80 k-points, with a search for the band edges over many further k-points): 16 s on 16 vCPUs (AMD EPYC).", "Together these used 12 vCPU-minutes.", "Of these, the runs added for a study of the band edges with spin–orbit coupling (methods run: r²SCAN+SOC) used 4.3 vCPU-minutes.", "A calculation may also rest on runs that weren't added for it."]}}